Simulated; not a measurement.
{"formula": "YSc5Se6", "space_group": "C2/m", "property": "electric field gradients and quadrupole couplings", "method": {"name": "r²SCAN", "program": "dft", "known_error": "In our tests on 74 crystals, 83 quadrupole couplings of various elements lay typically 10% from the measured ones, and within 25% four times in five, though small ones can be far off."}, "notes": ["The gradients are for atoms at rest. Vzz is the tensor's principal value of largest size. A coupling is the size of eQVzz/h, for the isotope's tabulated quadrupole moment Q (Stone, IAEA, INDC(NDS)-0833, 2021). A site's number counts its element's sites in the structure's order."], "caution": "Some of these results are doubtful; see the notes after them.", "values": {"sites": {"Y": {"Vzz_1e21_V_per_m2": -0.49, "asymmetry": 0.28}, "Sc1": {"Vzz_1e21_V_per_m2": -1.12, "asymmetry": 0.07, "Vzz_axis": "towards a neighbouring Se", "isotope": "45Sc", "quadrupole_coupling_size_MHz": 5.98, "highest_NQR_line_MHz": 1.28}, "Sc2": {"Vzz_1e21_V_per_m2": 0.12, "asymmetry": 0.34, "Vzz_axis": "towards a neighbouring Se", "isotope": "45Sc", "quadrupole_coupling_size_MHz": 0.651, "highest_NQR_line_MHz": 0.138}, "Sc3": {"Vzz_1e21_V_per_m2": 0.51, "asymmetry": 0.07, "Vzz_axis": "towards a neighbouring Se", "isotope": "45Sc", "quadrupole_coupling_size_MHz": 2.73, "highest_NQR_line_MHz": 0.584}, "Se1": {"Vzz_1e21_V_per_m2": -1.16, "asymmetry": 0.79}, "Se2": {"Vzz_1e21_V_per_m2": -1.54, "asymmetry": 0.47}}}, "structure": {"cell": {"a": 6.747, "b": 11.71, "c": 6.756, "beta": 109.51}, "sites": [["Y", "2a", 0, 0, 0], ["Sc", "2d", 0, 0.5, 0.5], ["Sc", "4g", 0, 0.3348, 0], ["Sc", "4h", 0, 0.16, 0.5], ["Se", "4i", 0.2585, 0, 0.7473], ["Se", "8j", 0.2434, 0.3281, 0.7436]], "relaxed_in": "r²SCAN", "starting_structure": "a calculated one from the Alexandria database"}, "ground_state": {"method": "r²SCAN", "program": "dft", "energy_above_hull_meV_per_atom": 36, "magnetic_order": "none"}, "notes_on_the_results": {"notes": ["At Sc2, a coarser mesh of k-points changes the gradient by 15%.", "At Y, Se1 and Se2, a coarser mesh of k-points may change the gradient by up to a quarter, or by 0.04 × 10²¹ V/m² where it is small."]}, "run_times": {"this_property": ["r²SCAN single point with electric field gradients, 2 runs (12 atoms): 16 s (360 k-points) and 30 s (900 k-points) on 16 vCPUs (AMD EPYC)."]}}